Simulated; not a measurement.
{"formula": "Pd2ZrIn", "space_group": "Fm-3m", "property": "relaxed structure and ground state", "method": {"name": "r²SCAN", "program": "ABINIT 10.8.3", "in_general": "The crystal is relaxed with density functional theory in ABINIT, a plane-wave PAW code, using r²SCAN, a meta-GGA functional, with spin. DFT starts from a learned potential's guess (PET-MAD or PET-OMat) where that lies near the starting structure, and from the starting structure too where the guess goes far. A few collinear magnetic orders are tried wherever a moment survives, and the relaxation keeps the starting symmetry unless such an order lowers it. All this is at 0 K, for perfectly ordered crystals, without zero-point energy, spin–orbit coupling, a Hubbard U or long-range dispersion forces. ABINIT's PAW files are the JTH set, which was made with PBE."}, "structure": {"cell": {"a": 6.589}, "sites": [["Pd", "8c", 0.25, 0.25, 0.25], ["Zr", "4a", 0, 0, 0], ["In", "4b", 0.5, 0.5, 0.5]], "relaxed_in": "r²SCAN", "starting_structure": "a calculated one from the Materials Cloud three-dimensional crystals database, as copied in the data set Massive Atomic Diversity", "before_relaxation": {"space_group": "Fm-3m", "cell": {"a": 6.531}, "sites": [["Pd", "8c", 0.25, 0.25, 0.25], ["Zr", "4a", 0, 0, 0], ["In", "4b", 0.5, 0.5, 0.5]]}}, "values": {"volume_Å3_per_atom": 17.88, "density_g_per_cm3": 9.73, "formation_energy_eV_per_atom": -0.747, "band_gap_eV": 0.0, "magnetic_order": "none"}, "notes_on_the_results": {"notes": ["Relaxed Pd₂ZrIn: space group Fm-3m, 4 atoms in the primitive cell, 17.88 Å³ per atom, 9.73 g/cm³", "Neighbours: Pd has 4 In at 2.85 Å, 4 Zr at 2.85 Å and 6 Pd at 3.29 Å. Zr has 8 Pd at 2.85 Å and 6 In at 3.29 Å. In has 8 Pd at 2.85 Å and 6 Zr at 3.29 Å.", "Formation energy: −0.747 eV per atom, from fcc Pd (space group Fm-3m, ferromagnetic in r²SCAN, unlike the real metal; the moments lower it by about 10 meV per atom), ω-Zr (space group P6/mmm, lower in r²SCAN than its usual form) and fcc In (space group Fm-3m).", "Magnetism: no moments. No lower state came from starting with parallel spins.", "Band gap (r²SCAN): none, so it is a metal. The density of states at the Fermi level, averaged over about 0.1 eV, is 0.65 per eV per atom."]}, "run_times": {"this_calculation": ["ABINIT, r²SCAN single point, 3 runs (4 atoms, light settings): from 42 s (7×7×7 k-mesh) to 97 s (7×7×7 k-mesh, spin-polarised) on 16 vCPUs (AMD EPYC), summing to 3.3 min.", "The learned potential PET-OMat, finite-difference Hessian to precondition DFT's relaxation, 2 runs (4 atoms): 10 to 11 s each on 4 vCPUs (Intel Xeon).", "ABINIT, r²SCAN relaxation, 2 runs (4 atoms, 2 steps): 87 s (7×7×7 k-mesh) and 2.8 min (12×12×12 k-mesh) on 16 vCPUs (AMD EPYC).", "ABINIT, r²SCAN single point with band energies (4 atoms, 9×9×9 k-mesh, bands at 68 k-points): 1.7 min on 16 vCPUs (AMD EPYC).", "Together these used 2.5 vCPU-hours."]}}